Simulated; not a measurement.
{"formula": "Co3CuSb12", "space_group": "R-3", "property": "Bader charges", "method": {"name": "r²SCAN, with Bader's analysis of the density", "program": "our DFT code", "known_error": "In our tests on over 100 crystals, our DFT code's and VASP's mean charges of an element differed by 0.01 e in the median, and by about 0.3 e at most, in perchlorates, where our DFT code's match a calculation with all the electrons."}, "notes": ["A Bader charge is not an oxidation state: in a salt it's usually smaller, and in an alloy it also counts how the atoms share the space.", "Our own script averages the atoms' charges, and gives any maximum of the density on a bond between two like atoms of a non-metal or metalloid to those atoms.", "Electrons between the atoms, as in an electride, count as an atom's unless the density has a maximum there.", "The values leave out spin–orbit coupling.", "The remaining notes are on the crystal's structure and ground state.", "r²SCAN puts the magnetic metals Cr, Fe and Co too low in energy beside many of their compounds, so one that has been made can seem unstable, most of all where that element is among its competing phases."], "values": {"mean_charges_e": {"Co": -0.22, "Cu": -0.09, "Sb": 0.06}, "mean_basin_volumes_Å3": {"Co": 13.8, "Cu": 14.6, "Sb": 27.1}}, "structure": {"cell": {"a": 12.978, "c": 7.873}, "sites": [["Co", "9d", 0.5, 0, 0.5], ["Cu", "3b", 0, 0, 0.5], ["Sb", "18f", 0.0058, 0.1769, 0.3264], ["Sb", "18f", 0.0577, 0.7833, 0.1168]], "relaxed_in": "r²SCAN", "starting_structure": "a calculated one, made by putting other elements into a structure from the Materials Project or the Crystallography Open Database and relaxing it with the learned potential PET-OMat"}, "ground_state": {"method": "r²SCAN", "program": "our DFT code", "energy_above_hull_meV_per_atom": 45, "magnetic_order": "none"}, "run_times": {"this_property": ["Our DFT code, r²SCAN single point with Bader charges (16 atoms, 256 k-points): 39 s on 16 vCPUs (Intel Xeon)."]}}